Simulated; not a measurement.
{"property": "XPS core-level shifts at a defect", "host": "wurtzite GaN", "formula": "GaN", "space_group": "P6_3mc", "defect": "Rh on a site of Ga", "symbol": "Rh_Ga(+2)", "charge": 2, "series": ["Core-level shifts of Rh in wurtzite GaN", "Core-level shifts of the host's atoms around a guest on a site of Ga in wurtzite GaN"], "method": "Every value is calculated by DFT, and not measured, in the plane-wave PAW program VASP 6.6.1. The cell has 156 sites, on a lattice from r²SCAN in our DFT code, with one mean-value k-point, a cutoff of 410 eV, a finer grid for the density than usual and the PAW files Ga_d_GW, N and Rh_pv. The start is the lowest state of this charge in an earlier search of many sites, shapes and spins, in r²SCAN and HSE06. Its relaxation is in the meta-GGA r²SCAN, as a closed shell. That state's bonds, charges and core levels are used to choose at most three atoms, within 5.5 Å of the defect. On that structure, r²SCAN, the screened hybrid HSE06 and the GGA PBEsol give each one's binding energy as the difference of two total energies (ΔSCF), without and with a whole core hole. Its electron leaves the cell, the valence electrons relax, and the atoms and the other core electrons are held. The hole has no spin, and there is no spin–orbit coupling. Such an energy holds a constant of the PAW file, so only its shift is given, from a reference in the same supercell. Our own code aligns each cell with the perfect one by its far atoms' core levels, and takes out the potential of a charged defect's images, as Kumagai and Oba's point charges (Phys. Rev. B 89, 195205) in the crystal's calculated static permittivity. Bader charges are from critic2, with the smooth valence density summed in the whole density's basins, so they can differ from all-electron ones. The warm-ups start from neutral atoms' density, which in a charged cell draws a harmless warning from VASP's mixer (BRMIX).", "definitions": "A positive shift is to a higher binding energy. It's that between two peaks of one sample, with one Fermi level, in the limit of few defects. A defect that moves the Fermi level also moves all the peaks together, which isn't counted. A charged defect's own potential is counted, with no screening by free carriers or by a nearby defect of the other sign. The initial-state part is from the Kohn–Sham core level in the ground state, and the screening part is the rest, which is negative where the electrons screen the hole better than at the reference. The final state is the one that an SCF with a closed shell reached, and there are no satellites, widths or intensities. Few atoms lie beside a dilute defect, so a shift doesn't show that its peak could be seen. A small v is a vacancy.", "lab_check": "This method missed its lab check, whose mark was a mean miss of 25%. On 36 shifts of a host's atom with one or two known bonds changed, r²SCAN's mean miss was 0.63 eV, or 56% of the measured shifts' mean size (59% in HSE06 and 52% in PBEsol). Of the 34 that were measured at 0.3 eV or more, it gave 33 the right sign and 1 almost no shift, but it gave the smaller shift of Si–H in silicon the wrong sign. All are lines of O, C, Si, Ge or As, so no metal's line was checked, and none was measured at a lone defect in a bulk crystal. They are of the same bond at a surface, at an interface or in a film, where its strain, screening and charge differ. Our shift was too large in 13 of the 14 where our defect was charged (mostly O–H), and too small in 15 of the 22 where it was neutral. On 6 shifts between two forms of a guest, mostly in heavily doped or implanted samples, r²SCAN's mean miss was 2.55 eV (89%), with every sign right. Most of that miss is from two shifts in SiO₂ between forms of opposite charge, which it made about 2.5 times too large.", "known_error": "In our tests in r²SCAN, a cell about twice as large moved 35 shifts at 16 charged defects by a mean 0.02 eV (1.5% of their mean size) and at most 0.08, and 12 shifts at 6 neutral ones by a mean 0.04 eV (6%) and at most 0.15, at a deep defect in silicon. A cutoff of 600 eV with harder PAW files for the light elements moved 20 shifts by a mean 0.01 eV (0.7%). Like atoms' core levels in the perfect cells differ by up to 0.04 eV, and mostly by under 0.01, so a shift of under 0.1 eV means little. Searching 47 defects again, with three times the random moves, found a state that was over 0.1 eV lower at 5 of their 154 stable charges (3%), all in oxides.", "lines": [{"line": "Rh 3d", "atom": "Rh1", "which": "the defect's own Rh", "neighbours_in_r²SCAN": "4 N at 1.92 to 1.95 Å", "Bader_charge_in_r²SCAN_e": 1.15, "against": "the line of Rh_i(-1) in the same crystal", "note": "With the hole the far atoms feel only part of the charge that they do of a hole in the perfect crystal (56% in r²SCAN and 52% in PBEsol). So some charge may have fallen towards that hole, or another final state may lie close by, and this shift is less sure.", "shift_eV": {"r²SCAN": 5.84, "HSE06": 6.62, "PBEsol": 5.31}, "agreement_between_methods": "The three methods agree on the sign. They span 1.31 eV, or 22% of their mean size.", "parts_in_r²SCAN_eV": {"initial_state": 6.32, "screening": -0.48}, "alignment_and_images_included_in_r²SCAN_eV": 0.89, "reference_sites_in_r²SCAN": [{"neighbours": "3 N at 2.08 to 2.43 Å and 5 Ga at 2.16 to 2.50 Å", "Bader_charge_e": -0.35}]}, {"line": "N 1s", "atom": "N2", "which": "the N whose bonds the defect changes most, or one of several such, which is on or near a site of its own, 1.9 Å from the nearest part of the defect", "neighbours_in_r²SCAN": "1 Rh at 1.92 Å and 3 Ga at 2.02 Å", "Bader_charge_in_r²SCAN_e": -1.29, "against": "the line of N in the perfect crystal", "note": "With the hole the far atoms feel only part of the charge that they do of a hole in the perfect crystal (58% in r²SCAN and 59% in PBEsol). So some charge may have fallen towards that hole, or another final state may lie close by, and this shift is less sure.", "shift_eV": {"r²SCAN": 1.57, "HSE06": 1.74, "PBEsol": 1.49}, "agreement_between_methods": "The three methods agree on the sign. They span 0.25 eV, or 16% of their mean size.", "parts_in_r²SCAN_eV": {"initial_state": 2.15, "screening": -0.58}, "alignment_and_images_included_in_r²SCAN_eV": 0.67, "reference_sites_in_r²SCAN": [{"neighbours": "4 Ga at 1.95 Å", "Bader_charge_e": -1.61}]}, {"line": "Ga 2p", "atom": "Ga12", "which": "of the Ga at and around the defect, the one with the largest initial-state shift, which is on or near a site of its own, 3.2 Å from the nearest part of the defect", "neighbours_in_r²SCAN": "4 N at 1.92 to 2.02 Å", "Bader_charge_in_r²SCAN_e": 1.61, "against": "the line of Ga in the perfect crystal", "shift_eV": {"r²SCAN": 0.83, "HSE06": 0.88, "PBEsol": 0.8}, "agreement_between_methods": "The three methods agree on the sign. They span 0.08 eV, or 10% of their mean size.", "parts_in_r²SCAN_eV": {"initial_state": 0.92, "screening": -0.09}, "alignment_and_images_included_in_r²SCAN_eV": 0.65, "reference_sites_in_r²SCAN": [{"neighbours": "4 N at 1.95 Å", "Bader_charge_e": 1.61}]}], "structure_in_r²SCAN": {"shape": "One Rh lies on a 4-fold site of Ga, with 4 N at 1.92 to 1.95 Å.", "largest_force_eV_per_Å": 0.02, "nearest_and_most_shifted_atoms": {"columns": "atom, x, y and z (Å from the defect's middle), Bader charge (e), and initial-state shift (eV; Ga 2p, N 1s and Rh 3d) from its own site in the perfect crystal, or for one of the defect's own atoms from its reference", "rows": ["Rh1 0.000 0.000 0.000 +1.15 +6.32", "N2 -0.002 -1.830 -0.589 -1.29 +2.15", "N3 -1.586 0.911 -0.589 -1.29 +2.15", "N4 1.588 0.912 -0.590 -1.29 +2.13", "N5 0.000 -0.002 1.953 -1.31 +2.05", "N6 0.001 -0.001 -3.185 -1.61 +0.87", "Ga7 -1.599 0.921 -2.610 +1.62 +0.90", "Ga8 1.601 0.922 -2.611 +1.62 +0.89", "Ga9 0.000 -1.850 -2.612 +1.62 +0.90", "Ga10 1.590 2.815 0.071 +1.61 +0.91", "Ga11 3.235 -0.035 0.071 +1.61 +0.90", "Ga12 -1.591 2.816 0.073 +1.61 +0.92", "Ga13 -3.236 -0.035 0.073 +1.61 +0.91", "Ga14 1.644 -2.789 0.070 +1.61 +0.92", "Ga15 -1.647 -2.789 0.072 +1.61 +0.91", "Ga16 -1.634 0.940 2.646 +1.62 +0.88"]}, "references": {"Rh_i(-1)": "One Rh lies between the sites, with 3 N at 2.08 to 2.43 Å and 5 Ga at 2.16 to 2.50 Å. Of the host's other atoms, these have drawn apart: N–Ga from 1.95 to 2.80 Å and Ga–N from 1.95 to 2.86 Å."}, "primitive_cell_Å": ["3.1839 0.0000 0.0000", "-1.5920 2.7574 0.0000", "0.0000 0.0000 5.1846"], "supercell_matrix": [[3, -1, 1], [-2, -3, 2], [1, -2, -2]], "nearest_image_Å": 12.6}, "run_times": ["r²SCAN relaxation in VASP, with core levels and a triplet's single point, 2 runs (156 to 157 atoms): 772 to 1,436 s each on 16 vCPUs (AMD EPYC).", "r²SCAN relaxation of the perfect cell in VASP, with core levels (156 atoms): 701 s on 16 vCPUs (AMD EPYC).", "r²SCAN single point in VASP, and its Bader charges in critic2, 3 runs (156 to 157 atoms): 605 to 807 s each on 16 vCPUs (AMD EPYC).", "r²SCAN single points without a core hole and with each, in VASP, from a semilocal warm-up, 4 runs (156 to 157 atoms): 816 to 2,136 s each on 16 vCPUs (AMD EPYC).", "HSE06 single point without a core hole, in VASP, from a semilocal warm-up, 3 runs (156 to 157 atoms): 2,032 to 3,322 s each on 16 vCPUs (AMD EPYC).", "HSE06 single point with a core hole, in VASP, from a semilocal warm-up, 6 runs (156 to 157 atoms): 1,786 to 3,952 s each on 16 vCPUs (AMD EPYC, Intel Xeon).", "PBEsol single points without a core hole and with each, in VASP, from a semilocal warm-up, 4 runs (156 to 157 atoms): 486 to 1,606 s each on 16 vCPUs (AMD EPYC).", "PBEsol single point without a core hole, in VASP, from a semilocal warm-up (156 atoms): 181 s on 16 vCPUs (Intel Xeon)."]}